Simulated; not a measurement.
{"formula": "BaFeN3", "space_group": "Cmcm", "property": "electric field gradients and quadrupole couplings", "method": {"name": "r²SCAN", "program": "dft", "known_error": "In our tests on 74 crystals, none a known magnet or with a U, 83 quadrupole couplings lay typically 10% from the measured ones, but small ones can be far off, and in four salts with nearly degenerate d orbitals Fe's Mössbauer splittings were mostly 1.6 to 3 times too large."}, "notes": ["The gradients are for atoms at rest. Vzz is the tensor's principal value of largest size. A coupling is the size of eQVzz/h, for the isotope's tabulated quadrupole moment Q (Stone, IAEA, INDC(NDS)-0833, 2021). A site's number counts its element's sites in the structure's order.", "The gradients are those of the magnetic state, whose order, uneven filling of the orbitals or slight distortion can give a site a gradient or an asymmetry that the structure's symmetry forbids. Where it makes a site's atoms differ, the largest is given. An NQR line leaves out the hyperfine field of that order, which would split it.", "The remaining notes are on the crystal's structure and ground state.", "r²SCAN can choose the wrong magnetic order, or give one to a crystal that really has none."], "caution": "Some of these results are doubtful; see the notes after them.", "structure": {"cell": {"a": 4.163, "b": 12.613, "c": 5.78}, "sites": [["Ba", "4c", 0, 0.3789, 0.25], ["Fe", "4c", 0, 0.0868, 0.25], ["N", "4a", 0, 0, 0], ["N", "8g", 0.1478, 0.6785, 0.25]], "relaxed_in": "r²SCAN", "starting_structure": "a calculated one from the Alexandria database"}, "values": {"sites": {"Ba": {"Vzz_1e21_V_per_m2": -1.29, "asymmetry": 0.98, "isotope": "137Ba", "quadrupole_coupling_size_MHz": 7.34, "highest_NQR_line_MHz": 4.22}, "Fe": {"Vzz_1e21_V_per_m2": -3.88, "asymmetry": 0.01}, "N1": {"Vzz_1e21_V_per_m2": -1.58, "asymmetry": 0.69, "Vzz_axis": "at 83° to its shortest bond (to Fe)", "isotope": "14N", "quadrupole_coupling_size_MHz": 0.781, "highest_NQR_line_MHz": 0.72}, "N2": {"Vzz_1e21_V_per_m2": 1.17, "asymmetry": 0.59, "Vzz_axis": "at 45° to its shortest bond (to N)", "isotope": "14N", "quadrupole_coupling_size_MHz": 0.578, "highest_NQR_line_MHz": 0.519}}}, "ground_state": {"method": "r²SCAN", "program": "dft", "energy_above_hull_meV_per_atom": 0, "magnetic_order": "antiferromagnetic"}, "notes_on_the_results": {"notes": ["By Löwdin's projections, N1's p orbital along the axis of Vzz holds 1.47 electrons, and the two across it 1.40 each on average; N2's p orbital along the axis of Vzz holds 1.23 electrons, and the two across it 1.31 each on average. These counts move charge from anions to cations, so they compare only between sites with like neighbours, and to about 0.03 electron. In our tests an imbalance of under 0.2 electron followed the gradient poorly.", "Where the asymmetry is near 1, Vzz's sign and axis say little.", "The remaining notes are on the crystal's structure and ground state.", "Without a U, the gap in r²SCAN of a compound with moments on an open d shell can be several times too narrow."]}, "run_times": {"this_property": ["r²SCAN single point with electric field gradients (10 atoms, 320 k-points, spin-polarised): 90 s on 4 vCPUs (AMD EPYC).", "r²SCAN single point (10 atoms, 320 k-points, spin-polarised): 2.2 min on 4 vCPUs (AMD EPYC).", "Together these used 15 vCPU-minutes."]}}